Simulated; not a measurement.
{"material": "amorphous In₇₃W₁₇Al₁₀ oxide", "nominal_atomic_percent": {"Al": 3.63, "In": 26.5, "O": 63.7, "W": 6.17}, "how_its_cells_were_made": "The learned potential PET-MAD-S 1.6 cooled 6 melts of about 100 atoms (starting temperature 3000 to 3400 K) at 65 to 75 K/ps, with its pressure corrected to DFT's, to 45% of their starting temperature, and then to 300 K in a few ps. VASP, in r²SCAN+rVV10 without spin, then relaxed each glass's atoms and volume at 0 K. Springs kept the hot anions from pairing. So fast a quench leaves more disorder than a real glass has, and the composition may really crystallise or unmix.", "cell": "Number 1 of 5. One cell's values scatter about the glass's.", "atoms_in_the_cell": {"Al": 3, "In": 27, "O": 63, "W": 6}, "structure": {"method": "A learned potential's quench, last relaxed in r²SCAN+rVV10 by our DFT code.", "cubic_cell_side_angstrom": 10.922, "positions_angstrom": {"Al": [[8.26, 1.83, 5.36], [10.91, 0.76, 0.28], [3.38, 9.8, 4.3]], "In": [[10.0, 4.87, 5.2], [3.9, 8.62, 1.11], [4.85, 2.08, 4.47], [3.29, 3.37, 9.41], [8.91, 7.54, 7.26], [1.87, 3.64, 3.51], [5.67, 0.45, 0.48], [10.43, 8.78, 10.67], [9.92, 4.58, 0.91], [2.4, 1.52, 6.45], [3.81, 6.84, 9.09], [2.71, 10.76, 9.17], [8.63, 4.04, 7.98], [0.34, 3.0, 9.42], [5.86, 1.83, 8.16], [2.43, 0.55, 1.41], [0.28, 6.11, 9.05], [8.3, 1.54, 10.04], [4.47, 6.48, 3.7], [4.29, 8.32, 6.47], [1.89, 6.07, 0.99], [7.49, 2.45, 2.48], [7.47, 5.56, 3.03], [6.65, 9.04, 3.26], [1.29, 8.55, 7.13], [10.1, 0.18, 7.78], [2.39, 4.84, 6.57]], "O": [[5.35, 6.98, 7.62], [2.98, 9.98, 2.64], [1.66, 3.15, 7.68], [8.77, 8.88, 3.08], [3.77, 1.49, 8.19], [1.53, 1.41, 10.3], [4.54, 2.39, 10.84], [0.37, 7.48, 2.89], [2.77, 2.5, 1.98], [5.55, 9.94, 7.08], [10.49, 8.1, 5.82], [9.08, 6.48, 4.23], [1.06, 4.9, 4.95], [5.58, 3.44, 6.68], [3.86, 4.47, 3.03], [1.89, 6.53, 7.74], [8.88, 4.1, 2.73], [7.01, 10.62, 4.62], [8.93, 3.35, 5.96], [7.29, 5.51, 7.14], [0.13, 9.89, 4.06], [6.19, 4.11, 1.83], [9.69, 2.12, 8.35], [8.02, 6.99, 9.14], [8.3, 8.7, 0.32], [3.15, 8.9, 8.24], [6.24, 7.09, 2.61], [7.5, 8.33, 5.83], [6.11, 5.41, 4.81], [9.69, 0.59, 5.69], [1.25, 10.85, 7.51], [9.83, 10.86, 9.98], [8.04, 5.89, 0.8], [7.18, 3.14, 9.14], [7.35, 1.06, 6.76], [6.84, 2.47, 4.46], [2.7, 7.53, 10.63], [0.23, 0.94, 2.17], [6.54, 0.42, 9.49], [4.12, 4.87, 8.15], [1.64, 4.61, 10.0], [5.58, 7.42, 10.57], [7.6, 1.09, 1.02], [3.93, 6.09, 5.72], [3.9, 4.79, 0.34], [9.82, 4.61, 9.68], [3.2, 3.13, 5.26], [5.2, 1.8, 2.35], [5.7, 9.61, 1.57], [3.74, 10.52, 0.01], [10.05, 2.38, 0.24], [0.91, 10.1, 0.46], [3.15, 7.1, 2.32], [4.82, 8.67, 4.4], [0.79, 4.63, 1.99], [10.87, 6.74, 0.16], [8.54, 9.73, 7.61], [2.48, 8.85, 5.48], [9.95, 5.68, 7.21], [3.71, 0.43, 5.11], [1.0, 1.78, 4.64], [9.05, 1.53, 3.64], [10.66, 8.21, 8.6]], "W": [[10.1, 8.08, 3.97], [4.48, 3.53, 1.51], [7.37, 7.26, 10.75], [5.61, 5.25, 6.6], [10.65, 0.71, 3.94], [7.15, 10.08, 6.36]]}}, "density": {"method": "The volume that VASP's r²SCAN+rVV10 gave after the learned potential's quench.", "known_error": "It was 4% from the measured density (root mean square) in 45 oxide glasses and dense films.", "g_per_cm3": 6.75}, "thermal_conductivity": {"method": "Calculated by the harmonic theory of Allen and Feldman, in r²SCAN+rVV10 without spin, by our plane-wave PAW DFT code. That relaxed the cell's atoms again at its volume, to 0.003 eV/Å, and found its force constants by perturbation theory, at 500 eV and Γ. They were interpolated to 4×4×4 wavevectors, with the long-ranged forces of the Born charges. A mode's diffusivity sums its couplings to the others by the heat flux, and we gave that sum's delta function a Gaussian's standard deviation of 1.1 meV, which is four spacings of the lower half of the modes. The modes have Bose–Einstein statistics, and the structure is frozen at every temperature. Anharmonicity, the long free paths of sound waves, any electrons' heat and a film's interfaces are left out.", "known_error": "It usually reads low, and it failed its check on films. For about 55 bulk oxide glasses at room temperature, it gave a median 0.8 of the measured value, and 0.65 to 1.1 for eight in ten. About a quarter of those were measured as diffusivities, which we multiplied by our own heat capacities. For 19 oxide and nitride films the median was 0.8 too, but that range was 0.5 to 1.6, and it predicted the changes between one laboratory's films no better than assuming none. In–Zn and In–Ga–Zn oxides read 0.45 to 0.75, and no oxide of Hf or Zr could be checked. Other temperatures are nearly unchecked, and the cold values can be much lower still, as Si₃N₄'s was at 100 K.", "at_300_k_w_per_m_k": 0.674, "along_x_y_and_z_at_300_k_w_per_m_k": [0.686, 0.668, 0.669], "by_temperature_w_per_m_k": {"100 K": 0.377, "150 K": 0.495, "200 K": 0.577, "250 K": 0.634, "300 K": 0.674, "400 K": 0.723, "500 K": 0.749, "600 K": 0.765}}, "dielectric_response": {"method": "Perturbation theory in r²SCAN+rVV10 by our DFT code, on a shifted 2×2×2 mesh, with the ions' part from the harmonic modes at Γ. One soft mode can dominate that part in a cell.", "known_error": "These weren't themselves checked against measurements. In 356 oxide cells both constants were a median 2% above those of a method in VASP, whose static constant erred by about 25% against measured oxides. That one was 1.6 to 1.8 times too high for five of nine films with much La or Zr, and only 0.4 to 0.6 of the four highest measured constants, those of Nb₂O₅, SrTa₂O₆, LaLuO₃ and a bismuth borate.", "electronic_dielectric_constant": 4.24, "static_dielectric_constant": 15.7, "mean_born_charges_e": {"Al": 2.92, "In": 3.37, "O": -2.1, "W": 5.4}}, "notes_on_the_results": {"remarks": ["One melt gave no relaxation. The relaxation stalled."]}, "run_times": ["r²SCAN+rVV10 relaxation, perturbation theory with a field and Allen–Feldman sums in our DFT code (99 atoms): 571 s on 16 vCPUs (AMD EPYC)."]}